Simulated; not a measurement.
{"material": "Cu(001) on Li₂CO₃(001) (zabuyelite structure)", "family": "metal films on oxides and halides", "design": {"metal": "Cu(001)", "substrate": "Li2CO3(001)"}, "interface": "Cu(001) on Li₂CO₃(001) (zabuyelite structure)", "metal_structure": "fcc", "model": "A clean film on a clean face, at 0 K. It is strained to a common cell with at least six of its atoms to a layer, and never to a smaller one or a multiple of that, even where the two lattices match, so it usually meets the face at many different sites. The work of adhesion is the work to part them, or twice the metal's surface energy if that is less. The contact angle follows from it by the Young–Dupré equation.", "method": "r²SCAN+rVV10 with PAW at 450 eV, in the DFT code. The learned potential PET-MAD searched for the face's reconstruction and the film's placing, and DFT relaxed the lowest that it found, with the ceramic's lower half held and the film's outer layers rigid. There is no dipole correction. Each material's crystal and surface energy, and an insulator's band edges, were calculated once beforehand, and aren't among this design's timed runs.", "check_against_measurements": {"summary": "The work of adhesion was compared with published wetting, mostly read at second hand (Harding 1970, Ogino 1973, Li 1992, Gladkikh 2015, and others). Nearly all is of liquid drops, whose works were divided by 0.78, the median ratio of the liquids' measured tensions to the calculated surface energies. On 46 pairs, changes were 0.73 J/m² off, against 0.84 for predicting none, but changes of substrate alone were no better than predicting none, and Fe, Co and Ni on silica came out about 1 J/m² too low. So the least change is supported only for a change of metal. A single contact angle, fitted to all pairs, does better, at 0.60. Pairs that reacted in the laboratory were left out, though some are allowed here, such as Ti on MgO. The angle was not scored, and the height and the barrier are unchecked. Three pairs that were found later, on Y₂O₃ and BaTiO₃, were missed by 0.4 to 0.6 J/m², and leave those figures nearly as they are. Only 16 of the listed crystals were compared, so the rest are unchecked, as are films of Sb, Bi and compounds.", "properties": {"work of adhesion": {"bar": "missed, with an error in a change of 0.73 J/m² where at most 0.45 was allowed, and 73% of signs right where 80% were needed", "least_change_taken_as_resolved": "0.8 J/m²"}}, "failed": {"a work of adhesion's change between two substrates": "an error in a change of 0.68 J/m², against a bar of 0.45 and 0.60 for predicting no change"}}, "work_of_adhesion_J_per_m2": 0.46, "work_to_part_J_per_m2": 0.46, "work_to_part_before_sides_relax_J_per_m2": 0.49, "work_to_part_by_PET_MAD_J_per_m2": 0.27, "given_back_as_sides_relax_J_per_m2": {"film": 0.01, "ceramic": 0.02}, "contact_angle_degrees": 141, "metal_surface_energy_J_per_m2": 2.02, "ceramic_surface_energy_mean_of_both_faces_J_per_m2": 0.36, "first_layer_above_highest_ceramic_atom_angstrom": 2.5, "first_layer_to_nearest_ceramic_atom": {"Cu–Li": {"least_angstrom": 2.8, "mean_angstrom": 3.05, "film_atoms": 10, "film_atoms_near_the_least": 7, "near_means_within_angstrom": 0.35}, "Cu–O": {"least_angstrom": 2.5, "mean_angstrom": 2.96, "film_atoms": 10, "film_atoms_near_the_least": 3, "near_means_within_angstrom": 0.35}, "Cu–C": {"least_angstrom": 3.07, "mean_angstrom": 3.35, "film_atoms": 10, "film_atoms_near_the_least": 7, "near_means_within_angstrom": 0.35}}, "in_the_top_angstrom_of_a_cell_of_the_bare_face": "3 O, 2 Li and 1 C", "area_angstrom2": 61.8, "film_principal_strains": [-0.0102, -0.0149], "angle_as_laid_between_film_shortest_in_plane_bond_and_face_shortest_repeat_degrees": 30.8, "k_mesh": [5, 2, 1], "electron_barrier_with_HSE06_edges_eV": 3.62, "ceramic_HSE06_gap_on_its_mesh_eV": 7.21, "barrier_range_over_the_middle_atoms_eV": 0.18, "barrier_definition": "The bulk's HSE06 conduction edge, lined up on the electrostatic potential at the slab's middle atoms, less the slab's r²SCAN+rVV10 Fermi level. The range is the span of those atoms' line-ups. That span is between single sites of a thin, relaxed slab, and isn't the mean's error. In 173 test designs the innermost atoms alone moved the mean by at most about 0.25 eV.", "bulk_HSE06_and_r2SCAN_edges_seconds_on_16_CPUs": 14, "crystals": ["Li₂CO₃ is indexed in C2/c, with a = 8.307 Å, b = 4.961 Å, c = 6.047 Å, β = 114.2°, as DFT relaxed it. It started from the Crystallography Open Database's entry 9009642, which PET-MAD relaxed first."], "structure_relaxed_by_PET_MAD": {"cell_angstrom": [[-2.543, 4.259, 0.0], [-9.427, -8.518, 0.0], [0.0, 0.0, 27.75]], "elements": ["Li", "Li", "Li", "O", "O", "O", "C", "C", "C", "O", "O", "O", "O", "O", "O", "Li", "Li", "Li", "Li", "Li", "Li", "O", "O", "O", "C", "C", "C", "O", "O", "O", "O", "O", "O", "Li", "Li", "Li", "Li", "Li", "Li", "O", "O", "O", "C", "C", "C", "O", "O", "O", "O", "O", "O", "Li", "Li", "Li", "Li", "Li", "Li", "O", "O", "O", "C", "C", "C", "O", "O", "O", "O", "O", "O", "Li", "Li", "Li", "Cu", "Cu", "Cu", "Cu", "Cu", "Cu", "Cu", "Cu", "Cu", "Cu", "Cu", "Cu", "Cu", "Cu", "Cu", "Cu", "Cu", "Cu", "Cu", "Cu", "Cu", "Cu", "Cu", "Cu", "Cu", "Cu", "Cu", "Cu", "Cu", "Cu", "Cu", "Cu", "Cu", "Cu", "Cu", "Cu", "Cu", "Cu", "Cu", "Cu"], "positions_angstrom": [[-3.954, -1.933, 5.521], [-1.66, 2.327, 5.521], [-8.792, -1.933, 5.521], [-4.63, -0.21, 5.5], [-11.763, -4.47, 5.5], [-6.925, -4.47, 5.5], [-6.342, -3.36, 5.733], [-4.047, 0.899, 5.733], [-8.636, -7.619, 5.733], [-4.688, 2.003, 5.687], [-9.276, -6.515, 5.687], [-6.982, -2.256, 5.687], [-5.075, -3.35, 6.04], [-2.781, 0.909, 6.04], [-9.913, -3.35, 6.04], [-1.531, -0.548, 6.153], [-8.664, -4.808, 6.153], [-6.369, -0.548, 6.153], [-4.814, -3.188, 8.017], [-2.52, 1.071, 8.017], [-9.652, -3.188, 8.017], [-1.248, -0.368, 8.146], [-8.38, -4.627, 8.146], [-6.086, -0.368, 8.146], [-4.836, -0.38, 8.468], [-2.542, 3.88, 8.468], [-7.131, -4.639, 8.468], [-4.178, -1.471, 8.451], [-1.883, 2.788, 8.451], [-6.472, -5.73, 8.451], [-6.548, -3.536, 8.811], [-4.254, 0.723, 8.811], [-8.842, -7.795, 8.811], [-2.377, -1.725, 8.936], [-9.509, -5.984, 8.936], [-7.215, -1.725, 8.936], [-6.223, -3.383, 10.752], [-3.92, 0.893, 10.751], [-8.521, -7.639, 10.78], [-2.05, -1.551, 10.91], [-9.168, -5.807, 10.94], [-6.889, -1.576, 10.927], [-1.482, -0.457, 11.29], [-8.615, -4.714, 11.347], [-6.312, -0.465, 11.258], [-4.442, -3.644, 11.285], [-2.144, 0.631, 11.337], [-9.308, -3.645, 11.449], [-5.058, -0.46, 11.563], [-2.777, 3.794, 11.635], [-7.361, -4.702, 11.668], [-3.8, -1.917, 11.643], [-1.496, 2.36, 11.7], [-8.626, -1.894, 11.686], [-4.72, -0.248, 13.52], [-2.517, 3.985, 13.598], [-7.008, -4.549, 13.644], [-3.506, -1.748, 13.666], [-10.604, -5.922, 13.74], [-8.3, -1.778, 13.697], [-2.268, -1.719, 14.023], [-9.362, -5.975, 14.083], [-7.068, -1.748, 14.077], [-6.455, -2.858, 14.324], [-4.11, 1.478, 14.005], [-8.743, -7.087, 14.06], [-1.731, -0.599, 14.383], [-8.744, -4.893, 14.426], [-6.462, -0.633, 14.187], [-4.593, -3.15, 14.353], [-2.305, 1.186, 14.37], [-9.468, -3.188, 14.143], [-5.567, 0.244, 16.854], [-7.721, -0.997, 16.878], [-9.796, -2.324, 16.893], [-11.937, -3.552, 16.86], [-14.066, -4.845, 16.745], [-6.799, 2.392, 16.884], [-8.971, 1.138, 16.74], [-8.577, -4.49, 16.723], [-10.753, -5.734, 16.876], [-12.858, -7.018, 16.882], [-3.833, -0.182, 18.629], [-5.996, -1.456, 18.626], [-8.11, -2.749, 18.605], [-10.245, -4.022, 18.625], [-12.418, -5.278, 18.632], [-5.11, 1.962, 18.631], [-7.276, 0.688, 18.625], [-9.413, -0.58, 18.608], [-11.53, -1.872, 18.632], [-13.676, -3.17, 18.627], [-5.551, 0.252, 20.469], [-7.69, -1.026, 20.469], [-9.83, -2.303, 20.469], [-11.97, -3.581, 20.469], [-14.109, -4.859, 20.469], [-6.822, 2.382, 20.469], [-8.962, 1.104, 20.469], [-8.558, -4.433, 20.469], [-10.698, -5.711, 20.469], [-12.838, -6.989, 20.469], [-3.845, -0.174, 22.25], [-5.984, -1.452, 22.25], [-8.124, -2.729, 22.25], [-10.264, -4.007, 22.25], [-12.404, -5.285, 22.25], [-5.116, 1.956, 22.25], [-7.256, 0.678, 22.25], [-9.396, -0.6, 22.25], [-11.536, -1.878, 22.25], [-13.675, -3.155, 22.25]]}, "structure_relaxed_by_DFT": {"cell_angstrom": [[-2.543, 4.259, 0.0], [-9.427, -8.518, 0.0], [0.0, 0.0, 27.75]], "elements": ["Li", "Li", "Li", "O", "O", "O", "C", "C", "C", "O", "O", "O", "O", "O", "O", "Li", "Li", "Li", "Li", "Li", "Li", "O", "O", "O", "C", "C", "C", "O", "O", "O", "O", "O", "O", "Li", "Li", "Li", "Li", "Li", "Li", "O", "O", "O", "C", "C", "C", "O", "O", "O", "O", "O", "O", "Li", "Li", "Li", "Li", "Li", "Li", "O", "O", "O", "C", "C", "C", "O", "O", "O", "O", "O", "O", "Li", "Li", "Li", "Cu", "Cu", "Cu", "Cu", "Cu", "Cu", "Cu", "Cu", "Cu", "Cu", "Cu", "Cu", "Cu", "Cu", "Cu", "Cu", "Cu", "Cu", "Cu", "Cu", "Cu", "Cu", "Cu", "Cu", "Cu", "Cu", "Cu", "Cu", "Cu", "Cu", "Cu", "Cu", "Cu", "Cu", "Cu", "Cu", "Cu", "Cu", "Cu", "Cu"], "positions_angstrom": [[-3.954, -1.933, 5.521], [-1.66, 2.327, 5.521], [-8.792, -1.933, 5.521], [-4.63, -0.21, 5.5], [-11.763, -4.47, 5.5], [-6.925, -4.47, 5.5], [-6.342, -3.36, 5.733], [-4.047, 0.899, 5.733], [-8.636, -7.619, 5.733], [-4.688, 2.003, 5.687], [-9.276, -6.515, 5.687], [-6.982, -2.256, 5.687], [-5.075, -3.35, 6.04], [-2.781, 0.909, 6.04], [-9.913, -3.35, 6.04], [-1.531, -0.548, 6.153], [-8.664, -4.808, 6.153], [-6.369, -0.548, 6.153], [-4.814, -3.188, 8.017], [-2.52, 1.071, 8.017], [-9.652, -3.188, 8.017], [-1.248, -0.368, 8.146], [-8.38, -4.627, 8.146], [-6.086, -0.368, 8.146], [-4.836, -0.38, 8.468], [-2.542, 3.88, 8.468], [-7.131, -4.639, 8.468], [-4.178, -1.471, 8.451], [-1.883, 2.788, 8.451], [-6.472, -5.73, 8.451], [-6.548, -3.536, 8.811], [-4.254, 0.723, 8.811], [-8.842, -7.795, 8.811], [-2.377, -1.725, 8.936], [-9.509, -5.984, 8.936], [-7.215, -1.725, 8.936], [-6.196, -3.388, 10.758], [-3.895, 0.886, 10.76], [-8.5, -7.643, 10.776], [-2.024, -1.565, 10.89], [-9.155, -5.828, 10.905], [-6.862, -1.585, 10.903], [-1.445, -0.466, 11.247], [-8.583, -4.725, 11.263], [-6.278, -0.474, 11.221], [-4.392, -3.644, 11.218], [-2.097, 0.628, 11.257], [-9.25, -3.639, 11.292], [-5.025, -0.481, 11.534], [-2.743, 3.776, 11.596], [-7.334, -4.728, 11.596], [-3.765, -1.934, 11.666], [-1.465, 2.339, 11.716], [-8.601, -1.916, 11.689], [-4.711, -0.272, 13.515], [-2.475, 3.97, 13.58], [-7.007, -4.56, 13.594], [-3.489, -1.761, 13.632], [-10.594, -5.961, 13.689], [-8.31, -1.778, 13.64], [-2.235, -1.729, 13.96], [-9.338, -5.987, 14.013], [-7.056, -1.751, 13.974], [-6.424, -2.856, 14.148], [-4.089, 1.456, 13.95], [-8.708, -7.096, 14.013], [-1.692, -0.611, 14.292], [-8.737, -4.894, 14.33], [-6.469, -0.627, 14.127], [-4.587, -3.151, 14.343], [-2.292, 1.161, 14.36], [-9.437, -3.163, 14.254], [-5.58, 0.255, 16.87], [-7.718, -1.005, 16.884], [-9.816, -2.301, 16.908], [-11.945, -3.559, 16.867], [-14.09, -4.824, 16.801], [-6.814, 2.403, 16.889], [-8.965, 1.128, 16.805], [-8.582, -4.454, 16.781], [-10.748, -5.731, 16.884], [-12.874, -6.996, 16.88], [-3.85, -0.168, 18.627], [-5.999, -1.448, 18.629], [-8.122, -2.738, 18.611], [-10.264, -4.012, 18.624], [-12.422, -5.276, 18.63], [-5.122, 1.972, 18.626], [-7.277, 0.69, 18.626], [-9.416, -0.581, 18.621], [-11.544, -1.867, 18.628], [-13.686, -3.159, 18.623], [-5.56, 0.257, 20.453], [-7.699, -1.021, 20.453], [-9.839, -2.298, 20.453], [-11.979, -3.576, 20.453], [-14.118, -4.854, 20.453], [-6.831, 2.387, 20.453], [-8.971, 1.109, 20.453], [-8.567, -4.428, 20.453], [-10.707, -5.706, 20.453], [-12.847, -6.984, 20.453], [-3.854, -0.169, 22.233], [-5.994, -1.447, 22.233], [-8.133, -2.724, 22.233], [-10.273, -4.002, 22.233], [-12.413, -5.28, 22.233], [-5.126, 1.961, 22.233], [-7.265, 0.683, 22.233], [-9.405, -0.595, 22.233], [-11.545, -1.872, 22.233], [-13.684, -3.15, 22.233]]}, "run_times": ["search of a film's placings with PET-MAD (112 atoms): 112 s on 16 vCPUs (AMD EPYC).", "r²SCAN+rVV10 relaxation of a slab, 5 runs (40 to 112 atoms): 30 to 198 s each on 16 vCPUs (AMD EPYC, Intel Xeon).", "r²SCAN+rVV10 levels of a slab (112 atoms): 61 s on 16 vCPUs (AMD EPYC)."]}